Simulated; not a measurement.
{"formula": "Bi2Mg4O9", "space_group": "P-3c1", "property": "vacancy", "of": {"defect": "O vacancy", "site": ["O", "12g", 0.0298, 0.3704, 0.9163], "charge": 0}, "method": {"name": "r²SCAN supercell, relaxed in a fixed cell", "program": "dft", "known_error": "In 25 pure metals the vacancy's energy was 0.3 eV from the measured one on average and up to 1.1 eV off, and O's in twelve oxides 0.8 eV and up to 1.9; no alloy or metallic compound was checked, and of magnetic compounds only two oxides, whose O vacancies were 0.3 and 0.9 eV too high."}, "notes": ["It is in a supercell of 120 atoms that repeats every 10.6 Å.", "In the compound the chemical potential of O is at most its element's, and wherever it is lower, the vacancy costs less by as much.", "Only the neutral defect was calculated, though in a crystal with a gap a charged one may cost less.", "An element's sites are numbered in the order in which the structure lists them.", "The values leave out spin–orbit coupling.", "The remaining notes are on the crystal's structure and ground state.", "The gap in r²SCAN is typically 20 to 30% too narrow, by our tests."], "values": {"formation_energy_with_its_atom_put_in_its_element_eV": 1.95, "the_same_with_no_atom_moved_eV": 3.3, "element_as": "O₂ molecules", "change_of_net_moment_muB": 0.0}, "structure": {"cell": {"a": 5.287, "c": 14.23}, "sites": [["Bi", "4c", 0, 0, 0.1406], ["Mg", "4d", "1/3", "2/3", 0.0166], ["Mg", "4d", "1/3", "2/3", 0.3124], ["O", "6f", 0.2966, 0, 0.25], ["O", "12g", 0.0298, 0.3704, 0.9163]], "relaxed_in": "r²SCAN", "starting_structure": "a calculated one from the Alexandria database"}, "ground_state": {"method": "r²SCAN", "program": "dft", "energy_above_hull_meV_per_atom": 0, "magnetic_order": "none"}, "notes_on_the_results": {"notes": ["Of the sites that DFT relaxed, the cheapest is O2.", "Relaxing moves the nearest atoms: 1 Bi by 0.16 Å inwards; 3 Mg by 0.20 Å outwards on average.", "The crystal's gap in r²SCAN is 1.85 eV, and the vacancy leaves 2.0 electrons in it, about 0.9 eV above the valence band. Further filled levels lie up to about 0.2 eV above the valence band.", "A learned potential (PET-OMat) gave DFT its first guesses, and found no other low minimum by pushing the atoms around this vacancy. Also relaxed: O1, 1.54 eV higher (its largest move is Mg's 0.25 Å and its highest filled level lies about 1.7 eV above the valence band)."]}, "run_times": {"this_property": ["The learned potential PET-OMat, relaxations of a supercell with a vacancy (119 atoms, 2 defect positions): 78 s on 16 vCPUs (AMD EPYC).", "r²SCAN relaxation in a fixed cell, 3 runs (9 k-points): from 56 s to 84 s (both of those: 119 atoms, 7 steps) on 16 vCPUs (AMD EPYC), summing to 3.6 min.", "r²SCAN single point, 7 runs (119 atoms): from 30 s (9 k-points) to 1.7 min (9 k-points, spin-polarised) on 16 vCPUs (AMD EPYC), summing to 8.2 min.", "r²SCAN single point (30 atoms, 72 k-points): 16 s on 4 vCPUs (AMD EPYC).", "Together these used 3.5 vCPU-hours.", "Its runs, timed or not, include those on the perfect crystal, but not any shared ones behind its element's energy."]}}